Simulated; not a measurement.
{"formula": "Ca2Ag3Al", "space_group": "P6_3/mmc", "property": "electric field gradients and quadrupole couplings", "method": {"name": "r²SCAN", "program": "dft", "known_error": "In our tests on 74 crystals, 83 quadrupole couplings of various elements lay typically 10% from the measured ones, and within 25% four times in five, though small ones can be far off."}, "notes": ["The gradients are for atoms at rest. Vzz is the tensor's principal value of largest size. A coupling is the size of eQVzz/h, for the isotope's tabulated quadrupole moment Q (Stone, IAEA, INDC(NDS)-0833, 2021)."], "caution": "Some of these results are doubtful; see the notes after them.", "values": {"sites": {"Ca": {"Vzz_1e21_V_per_m2": 0.42, "asymmetry": 0.0, "isotope": "43Ca", "quadrupole_coupling_size_MHz": 0.416, "highest_NQR_line_MHz": 0.089}, "Ag": {"Vzz_1e21_V_per_m2": -5.01, "asymmetry": 0.74}, "Al": {"Vzz_1e21_V_per_m2": 0.81, "asymmetry": 0.0, "Vzz_axis": "along c", "isotope": "27Al", "quadrupole_coupling_size_MHz": 2.89, "highest_NQR_line_MHz": 0.866}}}, "structure": {"cell": {"a": 5.776, "c": 8.924}, "sites": [["Ca", "4f", "1/3", "2/3", 0.0564], ["Ag", "6h", 0.8327, 0.6654, 0.25], ["Al", "2a", 0, 0, 0]], "relaxed_in": "r²SCAN", "starting_structure": "a calculated one from the Alexandria database"}, "ground_state": {"method": "r²SCAN", "program": "dft", "energy_above_hull_meV_per_atom": 0, "magnetic_order": "none"}, "notes_on_the_results": {"notes": ["At Al, a coarser mesh of k-points changes the gradient by 16%.", "By Löwdin's projections, Al's p orbital along the axis of Vzz holds 0.90 electrons, and the two across it 1.04 each on average. These counts move charge from anions to cations, so they compare only between sites with like neighbours, and to about 0.03 electron. In our tests an imbalance of under 0.2 electron followed the gradient poorly.", "At Ca and Ag, a coarser mesh of k-points may change the gradient by up to a quarter, or by 0.04 × 10²¹ V/m² where it is small."]}, "run_times": {"this_property": ["r²SCAN single point with electric field gradients (12 atoms, 847 k-points): 9 s on 16 vCPUs (AMD EPYC).", "r²SCAN single point with electric field gradients (12 atoms, 486 k-points): 18 s on 4 vCPUs (AMD EPYC).", "r²SCAN single point (12 atoms, 486 k-points): 28 s on 4 vCPUs (AMD EPYC).", "Together these used 5.5 vCPU-minutes."]}}